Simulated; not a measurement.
{"material": "amorphous Si₅₂B₃₆P₁₂ oxide", "family": "silicate glasses and oxynitrides", "design": {"base": "Si", "second": "P", "second_percent": 12, "third": "B", "third_percent": 36, "fourth": null, "fourth_percent": 0, "nitrogen": 0}, "nominal_atomic_percent": {"B": 12.5, "O": 65.28, "P": 4.17, "Si": 18.06}, "method": "One cell of this glass, which learned potentials quenched from the melt and DFT then relaxed. One cell's values scatter about the glass's. Springs kept the hot anions from pairing. So fast a quench leaves more disorder than a real glass has, and the composition may really crystallise or unmix. VASP then calculated the cells in r²SCAN+rVV10 at one k-point, without spin. A cell counts as relaxed if no force is over 0.15 eV/Å. A learned potential proposes how the ions follow a strain or a field, and directions in which it slides are pinned. That can leave one cell's modulus a fifth too high. The moduli are Voigt's averages, an upper bound. Neighbours are counted within 1.32 times the cation's usual distance to its three nearest anions, and their means are over the cations. The mean bond length averages each kind of bond's median. The formation energy is from the elements' crystals and molecules, whose runs had their own cutoff and k-meshes, with no correction. The electrons' responses are plain r²SCAN's. The spectrum is of independent electrons on a finer mesh, with the empty bands raised by HSE06's shift. Tauc's line is fitted where α is 30,000 to 200,000 per cm, and no gap is given where it ends well below the cells' lowest transitions. The index is at 633 nm, from ε∞ in a finite field, with that spectrum's dispersion.", "check_against_measurements": {"summary": "Against measurements on dense films and bulk glasses of oxides and oxynitrides, this method's mean error, and its root-mean-square error in a change, were: density 1% low and 5% (45 cases); Young's modulus 18% low and 21% (29 cases); index 1% high and 3% (34 cases); dielectric constant κ 3% low and 37% (76 cases); Tauc gap 13% low and 23% (31 cases, and 1 with no value). Over amorphous materials of all sorts, they were 1% high and 2% for 50 bond lengths, and 1% high and 13% for 53 coordination numbers. No formation energy or thermal conductivity was compared.", "properties": {"density": {"bar": "met", "least_change_taken_as_resolved": "12%"}, "Young's modulus": {"bar": "missed, with an error in a change of 21% (23% among films), against a bar of 11% and 64% for predicting no change", "least_change_taken_as_resolved": "26%"}, "refractive index": {"bar": "missed, with an error in a change of 4.1% among films, against a bar of 3.5% and 19% for predicting no change", "least_change_taken_as_resolved": "7%"}, "dielectric constant κ": {"bar": "missed, with an error in a change of 37% (45% among films), against a bar of 15% and 90% for predicting no change", "least_change_taken_as_resolved": "57%"}, "Tauc gap": {"bar": "missed, with an error in a change of 23%, against a bar of 9% and 39% for predicting no change", "least_change_taken_as_resolved": "26%"}, "mean bond length": {"bar": "missed, with an error in a change of 2.7% among films, against a bar of 2% and 22% for predicting no change", "least_change_taken_as_resolved": "4%"}, "mean coordination number": {"bar": "missed, with an error in a change of 13% (15% among films), against a bar of 10% and 69% for predicting no change", "least_change_taken_as_resolved": "17%"}}}, "atoms_in_the_cell": {"B": 13, "O": 68, "P": 5, "Si": 18}, "density_g_per_cm3": 2.238, "youngs_modulus_gpa": 57.118, "mean_coordination": 3.667, "mean_bond_length_angstrom": 1.532, "formation_energy_ev_per_atom": -2.704, "static_dielectric_constant": 4.081, "refractive_index": 1.49, "tauc_gap_ev": 7.991, "bulk_modulus_gpa": 44.803, "shear_modulus_gpa": 22.181, "electronic_dielectric_constant": 2.197, "hse06_gap_between_levels_at_gamma_ev": 6.927, "failures": [], "structure_from_the_learned_potential": {"cubic_cell_side_angstrom": 11.162, "positions_angstrom": {"B": [[8.878, 7.283, 6.214], [9.258, 0.434, 3.937], [3.212, 4.533, 9.166], [4.084, 7.075, 0.711], [2.68, 10.991, 4.821], [3.626, 5.248, 4.684], [4.952, 3.042, 1.982], [1.716, 7.895, 8.716], [8.992, 7.468, 8.869], [4.717, 1.237, 4.999], [7.268, 2.547, 1.857], [7.925, 6.965, 2.763], [7.126, 8.957, 5.547]], "O": [[4.91, 8.949, 8.883], [8.518, 1.085, 4.901], [0.78, 0.53, 1.514], [3.003, 4.068, 4.284], [6.841, 3.755, 9.962], [2.813, 6.992, 1.102], [5.938, 1.523, 4.466], [8.686, 10.629, 3.155], [2.995, 1.353, 8.331], [4.529, 4.628, 9.36], [3.91, 8.428, 6.522], [6.671, 7.172, 9.5], [5.207, 4.37, 1.913], [1.623, 9.291, 0.83], [5.954, 2.195, 1.622], [8.07, 6.062, 6.056], [7.463, 8.24, 2.576], [6.427, 8.843, 6.701], [0.283, 7.037, 1.218], [6.169, 0.306, 10.763], [1.542, 2.256, 3.452], [9.237, 6.665, 2.602], [9.738, 8.921, 1.307], [4.283, 1.961, 6.081], [4.865, 10.934, 7.307], [9.262, 8.323, 9.9], [8.913, 7.778, 7.606], [11.037, 8.349, 3.567], [1.628, 7.716, 5.423], [0.774, 2.455, 9.267], [4.126, 10.475, 0.755], [1.742, 10.851, 3.839], [2.566, 4.065, 8.016], [10.245, 7.05, 5.778], [5.417, 2.243, 8.39], [11.106, 9.587, 5.98], [6.391, 10.486, 1.929], [7.352, 10.458, 8.687], [7.051, 5.936, 2.979], [7.543, 3.438, 5.576], [9.096, 6.081, 9.316], [1.477, 9.118, 8.149], [8.962, 4.158, 7.629], [1.904, 4.323, 1.984], [6.109, 9.025, 11.109], [9.444, 3.734, 10.024], [8.116, 1.473, 9.67], [6.366, 4.606, 7.513], [4.607, 5.861, 3.971], [1.373, 7.602, 10.003], [11.139, 4.86, 8.624], [6.597, 9.746, 4.527], [4.328, 7.374, 10.547], [3.929, 0.271, 4.454], [7.744, 2.768, 3.094], [10.864, 10.333, 10.596], [8.388, 10.576, 11.032], [3.298, 5.803, 5.871], [2.29, 6.924, 7.945], [0.611, 0.302, 7.863], [2.358, 10.687, 6.113], [1.9, 0.298, 10.32], [10.539, 0.833, 3.741], [5.123, 6.917, 1.557], [8.176, 2.666, 0.851], [8.288, 8.313, 5.346], [2.245, 4.648, 10.163], [3.742, 2.55, 2.405]], "P": [[5.6, 8.052, 9.937], [9.627, 4.747, 8.872], [2.485, 3.398, 2.939], [7.514, 0.05, 9.913], [5.564, 10.375, 0.622]], "Si": [[9.579, 9.453, 10.969], [1.062, 10.181, 6.981], [1.552, 1.054, 8.948], [10.386, 7.741, 2.217], [7.32, 9.754, 3.083], [1.274, 3.952, 9.03], [1.525, 7.718, 0.451], [7.702, 4.651, 6.611], [4.381, 1.299, 7.552], [2.806, 7.239, 6.417], [5.03, 9.328, 7.287], [1.047, 10.687, 0.275], [5.489, 5.778, 2.632], [8.087, 2.896, 10.446], [0.072, 8.148, 5.175], [5.763, 3.787, 8.753], [7.401, 2.201, 4.572], [0.847, 0.8, 3.095]]}}, "structure_relaxed_by_dft": {"cubic_cell_side_angstrom": 11.191, "positions_angstrom": {"B": [[8.9, 7.306, 6.237], [9.301, 0.414, 3.943], [3.216, 4.563, 9.173], [4.086, 7.075, 0.69], [2.701, 10.997, 4.851], [3.6, 5.274, 4.68], [4.972, 3.031, 2.027], [1.689, 7.913, 8.735], [9.027, 7.495, 8.894], [4.751, 1.213, 5.027], [7.285, 2.528, 1.886], [7.931, 6.981, 2.765], [7.143, 8.982, 5.554]], "O": [[4.949, 8.988, 8.903], [8.578, 1.066, 4.923], [0.831, 0.51, 1.518], [2.941, 4.106, 4.297], [6.85, 3.759, 9.981], [2.809, 6.979, 1.064], [5.988, 1.492, 4.523], [8.703, 10.653, 3.156], [2.991, 1.366, 8.332], [4.535, 4.654, 9.357], [3.919, 8.465, 6.554], [6.685, 7.204, 9.556], [5.236, 4.356, 1.92], [1.663, 9.3, 0.799], [5.967, 2.174, 1.669], [8.104, 6.07, 6.075], [7.467, 8.258, 2.577], [6.439, 8.885, 6.709], [0.28, 7.066, 1.232], [6.217, 0.323, 10.795], [1.547, 2.253, 3.456], [9.251, 6.691, 2.614], [9.757, 8.941, 1.308], [4.291, 1.963, 6.087], [4.872, 10.975, 7.336], [9.301, 8.356, 9.917], [8.919, 7.797, 7.629], [11.052, 8.378, 3.579], [1.626, 7.777, 5.45], [0.787, 2.466, 9.293], [4.158, 10.573, 0.757], [1.77, 10.88, 3.858], [2.555, 4.091, 8.019], [10.279, 7.086, 5.812], [5.416, 2.26, 8.408], [11.115, 9.633, 5.986], [6.425, 10.513, 1.915], [7.371, 10.513, 8.705], [7.051, 5.956, 2.991], [7.586, 3.431, 5.598], [9.129, 6.103, 9.342], [1.43, 9.134, 8.165], [8.973, 4.175, 7.673], [1.936, 4.284, 1.951], [6.103, 9.077, 11.133], [9.45, 3.758, 10.062], [8.152, 1.484, 9.706], [6.388, 4.615, 7.526], [4.595, 5.851, 3.954], [1.335, 7.609, 10.019], [11.151, 4.86, 8.65], [6.615, 9.764, 4.524], [4.334, 7.432, 10.563], [3.965, 0.231, 4.504], [7.779, 2.726, 3.121], [10.904, 10.359, 10.645], [8.422, 10.6, 11.038], [3.291, 5.852, 5.865], [2.298, 6.958, 7.963], [0.608, 0.313, 7.878], [2.356, 10.694, 6.141], [1.91, 0.289, 10.325], [10.586, 0.795, 3.726], [5.127, 6.896, 1.53], [8.169, 2.674, 0.858], [8.304, 8.327, 5.358], [2.239, 4.677, 10.175], [3.771, 2.552, 2.498]], "P": [[5.613, 8.095, 9.967], [9.642, 4.763, 8.908], [2.488, 3.396, 2.955], [7.55, 0.062, 9.935], [5.589, 10.433, 0.619]], "Si": [[9.614, 9.476, 10.996], [1.044, 10.21, 7.0], [1.556, 1.062, 8.963], [10.404, 7.764, 2.228], [7.338, 9.774, 3.077], [1.273, 3.968, 9.045], [1.52, 7.722, 0.436], [7.728, 4.657, 6.624], [4.385, 1.315, 7.566], [2.808, 7.282, 6.433], [5.047, 9.369, 7.308], [1.079, 10.704, 0.27], [5.496, 5.776, 2.625], [8.098, 2.911, 10.483], [0.064, 8.189, 5.189], [5.773, 3.803, 8.767], [7.449, 2.178, 4.61], [0.872, 0.788, 3.1]]}}, "run_times": ["melt and quench on the learned potential PET-MAD-S 1.6 (with VASP's single points, to correct its pressure), 6 runs (98 to 104 atoms): 3,946 to 10,470 s each on 4 vCPUs (AMD EPYC, Intel Xeon).", "r²SCAN+rVV10 relaxation in VASP, 6 runs (98 to 104 atoms): 273 to 914 s each on 16 vCPUs (AMD EPYC, Intel Xeon).", "r²SCAN response to a field in VASP, 4 runs (98 to 104 atoms): 724 to 1,487 s each on 16 vCPUs (AMD EPYC, Intel Xeon).", "r²SCAN+rVV10 force constants in VASP, 4 runs (98 to 104 atoms): 403 to 1,059 s each on 16 vCPUs (AMD EPYC, Intel Xeon).", "r²SCAN+rVV10 elastic constants in VASP, 6 runs (98 to 104 atoms): 632 to 1,538 s each on 16 vCPUs (AMD EPYC).", "HSE06 levels in VASP, 4 runs (98 to 104 atoms): 99 to 152 s each on 16 vCPUs (AMD EPYC, Intel Xeon).", "r²SCAN optical spectrum in VASP, 4 runs (98 to 104 atoms): 351 to 702 s each on 16 vCPUs (AMD EPYC, Intel Xeon).", "r²SCAN response to a field in VASP (again, by damped steps, as the Born charges had missed their sum rule), 2 runs (98 atoms): 2,031 to 2,431 s each on 16 vCPUs (AMD EPYC)."]}